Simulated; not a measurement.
{"property": "migration barrier, by several methods", "host": "BAs", "host_structure": "zinc-blende", "defect": "interstitial Zr", "charge": 0, "unpaired_electrons": 0, "definition": "The highest point of the lowest path that was found on which the guest can travel without end in at least one direction, counted from the defect's lowest form (a form is a relaxed local minimum), at a fixed charge and spin. As for diffusion in equilibrium, the path needn't pass through that form, though a guest that starts there has to get out of it first. The guest may take a host atom's site while that atom stays beside it (within 3.3 Å for the lowest form, unless the path has a lower one, and about 4.7 Å on the way, or 0.3 Å more in the larger cell). It leaves out the energy to form the defect, and any trapping at others. That path is r²SCAN's, for travel in all three dimensions. A rough first look in r²SCAN tried the charges +4, +3, +2, +1 and 0. This one was taken as the lowest of those over part of the gap. It needn't be the stable one at a given Fermi level.", "in_every_method": "The structures are r²SCAN's, in fixed supercells on the host's r²SCAN lattice, and the other methods' values are at those. A method shares the doubts of those that it builds on. There is no zero-point, thermal or spin–orbit term, and the two functionals have no added dispersion term. The values are for supercells with no spin polarisation, and a state with opposite moments on two parts of the defect can be lower.", "check_against_measurements": "Only the two functionals were set against measurements of anything like this defect. The search can miss a lower form or path, which no later method would mend, and a measured barrier can include trapping or be along a harder direction.", "methods": [{"method": "r²SCAN", "program": "dft", "how": "Plane-wave PAW DFT, on the host's r²SCAN lattice, with the supercell fixed and all atoms free. Forms were relaxed from many starts and joined by climbing-image elastic bands, in r²SCAN at 420 eV, in 64 sites with 2×2×2 k-points. The search then went on from its low forms and hops in 216 sites with one mean-value k-point. In all it took 245 relaxations and 240 bands in r²SCAN. r²SCAN's barrier is from single points on the deciding structures, at 520 eV with 2×2×2 k-points. Those runs were made earlier, and aren't among the times below.", "known_error": "It missed 10 loosely measured barriers of interstitials, most in nitrides, by 0.43 eV on average (at worst 1.15 too low).", "barrier_eV": 2.27}, {"method": "HSE06", "program": "dft", "how": "r²SCAN's value, plus the change from r²SCAN to HSE06 in self-consistent single points, in 64 sites at 520 eV with 2×2×2 k-points.", "known_error": "With its own structures it did about as well as r²SCAN on those.", "barrier_eV": 2.33}, {"method": "RPA+ on r²SCAN's orbitals", "program": "dft", "how": "r²SCAN's value, plus the change from r²SCAN to exact exchange with random-phase correlation and a local short-range correction, evaluated once on r²SCAN's orbitals. That is for the whole cell of 64 sites at 500 eV, without the cores' correlation, at the one k-point (½, ½, 0).", "known_error": "It wasn't checked on this sort of defect, and was no nearer than r²SCAN to other guests' measured barriers. Another k-point moved its change by up to 0.24 eV in a test with a small gap, and by 0.03 or less in four others.", "barrier_eV": 2.34, "each_run_with_its_scf": ["17.7 minutes on 32 vCPUs, with 18 GiB", "16.4 minutes on 32 vCPUs, with 18 GiB"]}, {"method": "RPA+ on HSE06's orbitals", "program": "dft", "how": "HSE06's value, plus the change from HSE06 to exact exchange with random-phase correlation and a local short-range correction, evaluated once on HSE06's orbitals. That is for the whole cell of 64 sites at 500 eV, without the cores' correlation, at the one k-point (½, ½, 0).", "known_error": "It wasn't checked on this sort of defect, and was no nearer than r²SCAN to other guests' measured barriers. Other k-points moved its change by up to 0.05 eV in five hops in Si and Ge.", "barrier_eV": 2.34, "each_run_with_its_scf": ["19.0 minutes on 32 vCPUs, with 22 GiB", "20.4 minutes on 32 vCPUs, with 22 GiB"]}, {"method": "CCSD(T) embedded in RPA+", "program": "dft", "how": "The value in RPA+ on HSE06's orbitals, plus the change when coupled cluster with singles, doubles and perturbative triples replaces it for 84 electrons on and around 1 Zr, 7 B and 4 As, in the same cell and at the same k-point. It keeps about 8 to 11 virtual natural orbitals for each occupied one, with an MP2 correction for more. The rest of the crystal stays in RPA+.", "known_error": "It wasn't checked on this sort of defect, and was no nearer than r²SCAN to other guests' measured barriers. A larger region or more virtual orbitals moved it by up to 0.03 eV in five simple closed-shell hops.", "doubts": ["Some of these results are doubtful; see the notes after them."], "barrier_eV": 2.34, "each_run_with_its_scf_and_rpa": ["77.5 minutes on 60 vCPUs, with 48 GiB", "84.0 minutes on 60 vCPUs, with 47 GiB"], "notes_on_the_results": {"doubts": ["The region's orbitals weren't clearly set apart from the rest in both structures, so the two regions may not be alike.", "The program warned of embedding_orbital_count_uncertain, as given below."]}}], "warnings_in_those_runs": {"correlation_precision": "With these settings, the correlated method runs partly below double precision.", "embedding_orbital_count_uncertain": "The ccsd_t region doesn't have a well-defined number of occupied orbitals, so its energy can jump between runs."}, "structures": {"about": "r²SCAN's places in the smaller cell, in Å, of the atoms near the change, at the minimum and then at the saddle, where like atoms are paired by nearness. The saddle needn't lie beside the minimum, so the arrows needn't show a single hop, and an atom's periodic image may be nearer to the guest than the place that is shown. A star marks CCSD(T)'s region.", "unit_cell_ang": [[4.784, 0.0, 0.0], [0.0, 4.784, 0.0], [0.0, 0.0, 4.784]], "supercell_ang": [[0.0, 0.0, 9.568], [9.568, 0.0, 0.0], [0.0, 9.568, 0.0]], "atoms": ["Zr* 0.00 0.00 0.00 → -0.88 -0.86 1.38", "B* -1.38 -1.03 1.38 → -2.70 -1.17 2.66", "As* -0.08 0.09 2.66 → 0.44 0.49 2.93", "B* -3.61 -1.17 3.61 → -3.81 -0.94 3.73", "As* -2.43 -2.37 2.43 → -2.10 -2.93 2.18", "B* -1.29 1.28 3.71 → -1.27 1.31 3.70", "B* 1.18 -1.18 3.65 → 1.25 -1.21 3.71", "B* 1.03 1.38 1.38 → 1.25 1.27 1.21", "As* -2.66 0.09 0.08 → -2.62 0.16 -0.08", "B* -1.38 1.38 -1.03 → -1.25 1.23 -1.20", "B* 1.36 -1.36 -1.36 → 1.21 -1.21 -1.24", "As* 0.12 -2.54 -0.12 → 0.09 -2.55 -0.18", "As 2.54 -0.11 -0.11 → 2.36 0.00 0.01", "As 0.11 -0.11 -2.54 → -0.04 0.01 -2.37", "As -2.44 0.03 4.83 → -2.45 0.10 4.88", "As -4.83 0.03 2.44 → -4.91 0.14 2.43", "As -0.08 2.66 0.08 → -0.03 2.40 0.03", "As -0.03 2.44 4.83 → -0.04 2.48 4.87", "As 2.40 0.02 4.80 → 2.42 0.01 4.89", "As 2.38 2.43 2.43 → 2.42 2.49 2.40", "B -3.71 1.28 1.28 → -3.71 1.31 1.21", "B -3.62 -3.56 1.21 → -3.64 -3.69 1.15", "B -1.21 -3.56 3.62 → -1.12 -3.75 3.69", "As -4.79 -2.37 4.79 → -4.81 -2.34 4.80", "B 3.56 1.21 3.62 → 3.51 1.28 3.63", "B 1.21 1.22 5.97 → 1.16 1.22 6.02", "B 1.17 3.61 3.61 → 1.21 3.59 3.62", "As -0.02 -2.40 4.80 → -0.04 -2.39 4.82"]}, "run_times": ["r²SCAN single point, in the DFT code, 2 runs (65 atoms): 13 to 15 s each on 16 vCPUs (AMD EPYC).", "HSE06 single point, in the DFT code, 2 runs (65 atoms): 80 to 120 s each on 16 vCPUs (AMD EPYC).", "RPA+ single point on r²SCAN's orbitals, in the DFT code, 2 runs (65 atoms): 983 to 1,063 s each on 32 vCPUs (Intel Xeon).", "RPA+ single point on HSE06's orbitals, in the DFT code, 2 runs (65 atoms): 1,139 to 1,225 s each on 32 vCPUs (Intel Xeon).", "CCSD(T) within RPA+ single point on HSE06's orbitals, in the DFT code, 2 runs (65 atoms): 4,653 to 5,039 s each on 60 vCPUs (Intel Xeon)."]}